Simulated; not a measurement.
{"formula": "Cs2NiIrO6", "space_group": "P-3m1", "property": "relaxed structure and formation energy", "method": {"name": "r²SCAN+U (U = 2.4 eV on Ni)", "program": "dft", "known_error": "On oxides and halides with a U in our tests, it missed measured formation enthalpies by 0.03 eV per atom and volumes by 1% on average. Its competing phases and elements may have used any of our builds. Put on one zero, their energies agreed within 0.13 meV per atom in nine of ten, but about one magnetic run in fifty ended in another state."}, "notes": ["A learned potential took the relaxation's first steps, and DFT finished it. No distortion of lower symmetry was looked for, except any that an order of spins or orbitals brings, so the crystal may be unstable against one.", "The values with spin–orbit coupling rest on a further run, with no atom moved and the spins started along c. All the others leave it out.", "The hull is built from a list of measured and predicted phases of these elements, in the same method. Most of those were relaxed by a learned potential and then loosely by DFT, which in a few left the potential's cell as it was.", "The energies of the metals with a U, and of O₂, F₂ and Cl₂, each have a shift that is fitted to measured formation enthalpies.", "The formation energy is relative to bcc Cs, Ni's fitted energy, fcc Ir and O₂'s fitted energy.", "Our list of phases has no other structure of this formula, so none was compared.", "Its gap is called direct or indirect in the zone of the magnetic cell, which is twice as large as the crystal's primitive cell and folds its bands.", "With spin–orbit coupling a gap in r²SCAN+U is usually too narrow, so it needn't be nearer the real one than the gap without.", "The magnetic orders were compared without spin–orbit coupling, which is strong on Ir, and can change which is lowest.", "r²SCAN+U can choose the wrong magnetic order, or give one to a crystal that really has none."], "caution": "Some of these results are doubtful; see the notes after them.", "structure": {"cell": {"a": 6.36, "c": 5.03}, "sites": [["Cs", "2d", "1/3", "2/3", 0.2257], ["Ni", "1a", 0, 0, 0], ["Ir", "1b", 0, 0, 0.5], ["O", "6i", 0.1308, 0.8692, 0.7561]], "relaxed_in": "r²SCAN+U (U = 2.4 eV on Ni)", "before_relaxation": {"source": "a calculated one from the Alexandria database", "space_group": "P-3m1", "cell": {"a": 6.422, "c": 5.183}, "sites": [["Cs", "2d", "1/3", "2/3", 0.242], ["Ni", "1a", 0, 0, 0], ["Ir", "1b", 0, 0, 0.5], ["O", "6i", 0.1353, 0.8647, 0.727]]}}, "values": {"formation_energy_eV_per_atom": -1.155, "energy_above_hull_meV_per_atom": 66, "band_gap_eV": 0.99, "gap_is_direct": false, "least_direct_gap_eV": 1.03, "density_g_per_cm3": 5.77, "volume_Å3_per_atom": 17.62, "magnetic_order": "antiferromagnetic", "kind_of_order_is_decided_in_this_method": true, "net_moment_μB_per_formula_unit": 0.0, "formation_energy_with_spin_orbit_eV_per_atom": -1.16, "band_gap_with_spin_orbit_eV": 0.75, "dimensions_of_bonding": 3, "is_polar": false, "nearest_neighbours_Å": {"Ni–O": 1.89, "Ir–O": 1.93, "Cs–O": 3.21}, "neighbours": {"Cs": "12 O (6 at 3.21, 3 at 3.25 and 3 at 3.48 Å) [distorted CsO₁₂ anticuboctahedron]", "Ni": "6 O at 1.89 Å [NiO₆ octahedron, angles 83 to 97°]", "Ir": "6 O at 1.93 Å [IrO₆ octahedron, angles 80 to 100°]", "O": "1 Ni at 1.89 Å, 1 Ir at 1.93 Å (Ni–O–Ir 82°) and 4 Cs (2 at 3.21, 1 at 3.25 and 1 at 3.48 Å)"}, "shortest_distances_of_other_pairs_Å": {"Ni–Ir": 2.51, "Cs–Ni": 3.84, "Cs–Ir": 3.92}, "lowest_mixture_of_other_formulas": [{"formula": "Cs3IrO5", "space_group": "Cmcm", "share_of_atoms": 0.343, "formation_energy_eV_per_atom": -1.404, "structure_is_from": "our own calculations"}, {"formula": "CsIr2O6", "space_group": "Fd-3m", "share_of_atoms": 0.279, "formation_energy_eV_per_atom": -1.134, "structure_is_from": "Alexandria"}, {"formula": "Ni7O8", "space_group": "Fm-3m", "share_of_atoms": 0.214, "formation_energy_eV_per_atom": -1.166, "structure_is_from": "our own calculations"}, {"formula": "CsO2", "space_group": "C2/c", "share_of_atoms": 0.164, "formation_energy_eV_per_atom": -1.056, "structure_is_from": "our own calculations"}], "energy_above_that_mixture_meV_per_atom": 66}, "notes_on_the_results": {"notes": ["Through its 6 O, Ni shares faces with 2 Ir. Through its 6 O, Ir shares faces with 2 Ni. That count leaves out Cs.", "Occupations of the d shells' natural orbitals, out of 1 for each spin, with U = 2.4 eV on Ni: Ni, 0.99 × 3, 0.56 × 2 in both spins.", "The crystal has moments on Ir, which has no U, and in our tests on such compounds the gap in r²SCAN+U was typically a third of HSE06's."]}, "run_times": {"relaxation_and_ground_state": ["The learned potential PET-OMat, first guess at the structure, which DFT may not use (10 atoms): 10 s on 4 vCPUs (AMD EPYC).", "r²SCAN+U single point, 8 runs: from 13 s (10 atoms, 60 k-points, spin-polarised) to 60 s (20 atoms, 75 k-points, spin-polarised, light settings) on 4 vCPUs (Intel Xeon), summing to 4.0 min.", "r²SCAN+U single point, 3 runs (20 atoms, spin-polarised): from 9 s (72 k-points, light settings) to 39 s (135 k-points) on 16 vCPUs, summing to 68 s.", "r²SCAN+U search for the lowest filling of the orbitals (10 atoms, 18 k-points, spin-polarised, light settings): 27 s on 4 vCPUs (Intel Xeon).", "r²SCAN+U relaxation, 2 runs (spin-polarised): 12 s (20 atoms, 60 k-points, 4 steps) and 26 s (10 atoms, 243 k-points, 12 steps) on 16 vCPUs.", "r²SCAN+U single point (10 atoms, 60 k-points, spin-polarised): 57 s on 4 vCPUs (Intel Xeon).", "r²SCAN+U single point with band energies, 3 runs (20 atoms, spin-polarised): from 19 s (36 k-points, bands at 11 k-points) to 62 s (135 k-points, bands at 108 k-points) on 16 vCPUs (Intel Xeon), summing to 1.9 min.", "r²SCAN+U+SOC single point with band energies, 2 runs (20 atoms, 36 k-points): 19 s (bands at 11 k-points) and 23 s (with a search for the band edges over many further k-points) on 16 vCPUs (AMD EPYC).", "Together these used 92 vCPU-minutes."]}}